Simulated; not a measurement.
{"material": "amorphous SiO₂/largely crystalline HfO₂ with an oxide layer of 75% Sr and 25% Y", "family": "dipole layers between amorphous silica and largely crystalline hafnia", "design": {"dopant": "Y", "codopant": "Sr", "share": 75}, "added_cations_1e14_per_cm2": {"Sr": 5.44, "Y": 1.81}, "method": "Learned potentials made this structure. NEP89 quenched the two films, and PET-MAD relaxed them, and then, with every mass set to 25 u, melted the middle of the stack at 5000 K, held it at 3200 K for 4.5 ps, cooled it to 1400 K in 9 ps and then to 100 K, and relaxed it. r²SCAN at 500 eV (PAW, Γ point, dipole correction) then relaxed it for up to 12 steps, towards 0.12 eV/Å. Atoms tagged 0 stayed where the potentials put them, and those tagged 2 moved as one body. The undoped stacks' and crystalline oxides' values were calculated beforehand in the DFT code, with the same PAW files. A threshold shift is the vacuum step of a blank, which is the same stack with a layer of HfO₂, less this stack's.", "check_against_measurements": "This method missed its check: for six elements, differences between mean shifts were 0.32 V off, where 0.25 was allowed and predicting no change gives 0.44. That supports a large change's direction, and not its size. The other quantities are unchecked. Measured with Sr alone, in other stacks: the most negative of five caps of unknown dose (Kirsch et al., Applied Physics Letters, 2008), whose shifts were 0.25 to 0.6 V in size (Sivasubramani et al., VLSI Symposium 2007). Measured with Y alone, in other stacks: −0.14 V for 0.1 nm of its oxide, and −0.22 V for 0.7 nm (Zheng et al., IEEE Transactions on Electron Devices, 2022).", "limits": "There is no silicon channel, gate metal or fixed charge, and the layer was put at the interface by hand. The potentials have no explicit long-range electrostatics. PET-MAD's energies favour large dipoles more than r²SCAN's do, so it probably exaggerates differences between layers. The slab's free faces can set its gap. The melt's height is fixed by an assumed volume for each oxide, which the added thickness mostly repeats.", "note": "This is one small glass. Its step scatters from glass to glass by 0.6 to 1.2 V, depending on the layer, so only the mean of many is a prediction. A state's shares are as the DFT code divides it among the atoms, and another division would give other shares.", "zero_of_the_shifts": "The blank only adds HfO₂ to HfO₂, which should shift nothing, yet its vacuum step lies 0.26 ± 0.05 V from that of the stack with no layer, for an unknown cause. So the zero of these shifts is unsure by about that much, and those from the blank were mostly more negative than the measured ones.", "threshold_shift_of_all_cells_V": {"mean": -1.021, "standard_error": 0.069, "cells": 126, "mean_from_the_stack_with_no_layer": -0.76}, "r2SCAN": {"vacuum_step_hafnia_less_silica_eV": -1.066, "slab_gap_eV": 4.131, "highest_filled_state_shares": {"Si": 0.01, "O": 0.94, "Hf": 0.04, "Sr": 0.0, "Y": 0.01}, "lowest_empty_state_shares": {"Si": 0.01, "O": 0.43, "Hf": 0.54, "Sr": 0.01, "Y": 0.01}, "threshold_shift_V": -1.239, "largest_force_left_eV_per_angstrom": 0.113, "dopants": {"Sr": {"effective_coordination_number": 5.24, "oxygen_bond_angstrom": 2.539, "share_of_its_oxygens_on_Si": 0.8, "share_of_its_oxygens_on_Hf": 0.4}, "Y": {"effective_coordination_number": 5.66, "oxygen_bond_angstrom": 2.268, "share_of_its_oxygens_on_Si": 0.38, "share_of_its_oxygens_on_Hf": 0.85}}, "Si_O_Si_bridges": 37, "oxygens_on_one_Si": 22, "O_O_bonds": 0}, "structure_from_the_learned_potentials": {"cell_angstrom": [10.5, 10.5, 29.0], "elements": "Si O Si Si Si O O Si O O Si O O O O O Si O Si O O O O Si O Si Si O O O O Si O O O Si Si Si O O O Si Si Si Si O Si O O O O O O Si O O Si O O O O O O O O O Si O O Si O O Hf Hf O O O O Hf O Hf O O O O O O O Hf O O O O Hf Hf O O O Hf Hf O O Hf Hf O O O Hf O O O O O O O Hf Hf O Hf O O O O O O O O Hf O Hf O Hf Hf O O Hf O Hf O Hf O Hf Hf O Sr Sr O Sr O Y Sr O O O O Sr O Y O Sr O", "tags": "00010100000110000111010101100011010000111011011010101100001101001110101121222121112211121121222212212221221122112221221111221112121121122122111111111111111111111", "positions_angstrom": [[4.517, 4.554, 6.141], [3.075, 4.313, 6.834], [4.161, 9.939, 6.158], [5.017, 0.678, 11.588], [8.043, 7.101, 6.224], [8.083, 2.695, 12.383], [4.951, 3.144, 5.484], [3.866, 0.668, 8.639], [1.1, 3.578, 8.501], [8.564, 9.489, 8.589], [5.426, 1.963, 6.501], [8.034, 8.706, 13.315], [6.114, 10.076, 12.084], [9.339, 2.092, 8.229], [1.422, 2.11, 6.394], [8.844, 5.83, 5.627], [1.598, 0.598, 6.974], [4.3, 0.398, 10.165], [2.583, 1.754, 13.122], [5.599, 8.38, 14.176], [9.036, 8.365, 6.286], [5.68, 6.075, 9.566], [6.899, 2.22, 7.067], [7.119, 8.924, 19.026], [2.257, 0.732, 8.453], [5.152, 5.62, 11.032], [6.572, 9.486, 13.618], [7.51, 6.721, 7.721], [4.508, 1.939, 7.855], [8.569, 0.456, 6.332], [9.911, 10.073, 11.446], [9.266, 8.523, 14.45], [5.689, 4.797, 7.248], [3.663, 4.954, 10.944], [2.621, 10.382, 5.938], [6.006, 6.187, 8.02], [9.541, 4.578, 6.342], [8.461, 1.982, 6.848], [5.14, 6.785, 12.087], [6.108, 3.315, 13.843], [9.668, 6.945, 14.436], [9.264, 9.726, 7.122], [2.372, 4.603, 11.865], [2.03, 8.11, 16.474], [1.624, 3.633, 6.948], [10.076, 4.401, 13.163], [6.54, 3.146, 12.314], [5.227, 0.574, 5.686], [1.566, 8.662, 11.967], [0.638, 4.596, 6.083], [1.022, 5.057, 11.063], [5.017, 7.252, 7.299], [6.292, 4.552, 11.538], [0.618, 9.83, 12.48], [9.304, 4.631, 7.976], [4.519, 5.859, 5.15], [5.155, 7.275, 5.673], [0.322, 10.137, 7.167], [5.846, 2.038, 11.312], [1.343, 0.747, 12.901], [6.736, 7.377, 5.289], [2.262, 5.379, 13.291], [4.384, 8.617, 5.251], [4.37, 9.854, 7.797], [8.582, 9.108, 15.771], [9.66, 3.486, 10.428], [9.967, 4.759, 11.542], [8.979, 3.137, 5.826], [0.207, 4.221, 15.959], [10.008, 3.449, 8.861], [2.446, 2.99, 12.091], [5.71, 8.497, 18.316], [3.659, 2.899, 22.33], [1.972, 6.547, 19.649], [8.903, 1.488, 21.845], [3.662, 1.527, 23.804], [1.912, 4.017, 22.028], [6.728, 0.286, 14.597], [0.161, 2.902, 22.325], [7.078, 2.474, 20.146], [5.398, 1.294, 19.713], [2.722, 2.131, 14.663], [5.408, 1.488, 21.844], [3.657, 6.786, 23.775], [1.82, 10.299, 18.34], [0.238, 7.917, 19.952], [3.71, 0.115, 20.058], [1.914, 9.274, 22.016], [3.445, 3.888, 18.496], [7.6, 4.909, 15.676], [7.16, 4.347, 23.849], [0.193, 5.399, 19.824], [3.656, 4.344, 23.85], [0.163, 8.157, 22.296], [5.408, 5.495, 23.414], [8.908, 4.014, 22.033], [7.204, 5.448, 19.227], [3.666, 9.583, 23.834], [8.913, 0.232, 23.422], [10.416, 9.372, 18.53], [5.408, 4.015, 22.038], [0.162, 4.347, 23.843], [7.163, 8.153, 22.3], [0.648, 5.566, 14.607], [0.159, 6.787, 23.768], [5.405, 6.742, 21.822], [3.745, 2.633, 20.074], [8.946, 6.486, 19.532], [5.417, 9.271, 22.019], [1.912, 6.746, 21.818], [3.589, 7.968, 20.129], [2.574, 7.65, 17.962], [7.157, 1.529, 23.806], [0.164, 9.584, 23.834], [0.162, 1.528, 23.795], [8.944, 1.597, 19.661], [3.664, 8.154, 22.298], [7.157, 6.787, 23.777], [7.377, 4.219, 17.469], [3.594, 5.296, 19.906], [3.095, 9.315, 16.206], [7.221, 2.338, 16.481], [8.904, 6.743, 21.819], [7.166, 9.584, 23.84], [9.498, 1.423, 15.139], [9.267, 0.456, 17.885], [0.544, 8.698, 16.734], [1.911, 5.495, 23.407], [7.149, 7.875, 20.276], [7.157, 2.901, 22.331], [1.98, 5.184, 17.997], [8.146, 0.548, 16.135], [8.91, 5.495, 23.409], [0.029, 0.209, 20.066], [5.226, 4.056, 17.67], [5.415, 0.233, 23.423], [1.916, 1.49, 21.843], [0.181, 4.167, 18.1], [8.912, 9.272, 22.017], [1.915, 0.233, 23.42], [7.127, 10.477, 19.48], [1.825, 1.259, 19.758], [3.751, 9.445, 18.384], [0.045, 9.415, 13.995], [9.738, 7.986, 10.222], [8.35, 0.981, 10.538], [9.25, 5.592, 17.776], [7.008, 6.332, 13.608], [8.946, 3.081, 18.267], [5.363, 6.534, 19.662], [1.213, 0.735, 15.885], [3.94, 0.861, 12.767], [9.015, 5.999, 11.33], [1.977, 6.954, 15.364], [8.546, 8.364, 18.431], [5.015, 1.893, 15.505], [1.871, 2.552, 18.105], [8.533, 3.257, 14.509], [4.842, 0.705, 17.868], [3.385, 7.814, 13.344], [0.193, 2.694, 20.137]]}, "structure_after_r2SCAN": {"cell_angstrom": [10.5, 10.5, 29.0], "elements": "Si O Si Si Si O O Si O O Si O O O O O Si O Si O O O O Si O Si Si O O O O Si O O O Si Si Si O O O Si Si Si Si O Si O O O O O O Si O O Si O O O O O O O O O Si O O Si O O Hf Hf O O O O Hf O Hf O O O O O O O Hf O O O O Hf Hf O O O Hf Hf O O Hf Hf O O O Hf O O O O O O O Hf Hf O Hf O O O O O O O O Hf O Hf O Hf Hf O O Hf O Hf O Hf O Hf Hf O Sr Sr O Sr O Y Sr O O O O Sr O Y O Sr O", "tags": "00010100000110000111010101100011010000111011011010101100001101001110101121222121112211121121222212212221221122112221221111221112121121122122111111111111111111111", "positions_angstrom": [[4.517, 4.554, 6.141], [3.075, 4.313, 6.834], [4.161, 9.939, 6.158], [4.995, 0.719, 11.551], [8.043, 7.101, 6.224], [8.078, 2.656, 12.305], [4.951, 3.144, 5.484], [3.866, 0.668, 8.639], [1.1, 3.578, 8.501], [8.564, 9.489, 8.589], [5.426, 1.963, 6.501], [8.018, 8.792, 13.174], [6.042, 10.063, 12.008], [9.339, 2.092, 8.229], [1.422, 2.11, 6.394], [8.844, 5.83, 5.627], [1.598, 0.598, 6.974], [4.233, 0.399, 10.171], [2.568, 1.835, 13.049], [5.617, 8.389, 14.132], [9.036, 8.365, 6.286], [5.649, 6.143, 9.55], [6.899, 2.22, 7.067], [7.036, 8.963, 18.82], [2.257, 0.732, 8.453], [5.158, 5.606, 10.991], [6.544, 9.511, 13.53], [7.51, 6.721, 7.721], [4.508, 1.939, 7.855], [8.569, 0.456, 6.332], [9.985, 10.137, 11.34], [9.232, 8.577, 14.322], [5.689, 4.797, 7.248], [3.672, 4.944, 10.87], [2.621, 10.382, 5.938], [6.006, 6.187, 8.02], [9.541, 4.578, 6.342], [8.461, 1.982, 6.848], [5.135, 6.731, 12.086], [6.082, 3.376, 13.702], [9.609, 6.995, 14.301], [9.264, 9.726, 7.122], [2.358, 4.628, 11.765], [1.948, 8.187, 16.294], [1.624, 3.633, 6.948], [10.018, 4.488, 13.032], [6.555, 3.155, 12.196], [5.227, 0.574, 5.686], [1.594, 8.688, 11.89], [0.638, 4.596, 6.083], [1.03, 5.127, 10.953], [5.017, 7.252, 7.299], [6.338, 4.538, 11.38], [0.651, 9.865, 12.405], [9.304, 4.631, 7.976], [4.519, 5.859, 5.15], [5.155, 7.275, 5.673], [0.322, 10.137, 7.167], [5.858, 2.035, 11.204], [1.387, 0.758, 12.869], [6.736, 7.377, 5.289], [2.242, 5.38, 13.199], [4.384, 8.617, 5.251], [4.37, 9.854, 7.797], [8.508, 9.146, 15.629], [9.652, 3.524, 10.413], [9.967, 4.848, 11.423], [8.979, 3.137, 5.826], [0.121, 4.26, 15.787], [10.008, 3.449, 8.861], [2.374, 3.01, 11.96], [5.638, 8.528, 18.098], [3.583, 2.949, 22.124], [1.902, 6.606, 19.45], [8.826, 1.538, 21.639], [3.585, 1.577, 23.598], [1.836, 4.067, 21.822], [6.667, 0.339, 14.465], [0.084, 2.953, 22.12], [7.008, 2.531, 19.932], [5.326, 1.358, 19.507], [2.665, 2.281, 14.572], [5.332, 1.539, 21.638], [3.581, 6.837, 23.569], [1.757, 10.354, 18.164], [0.165, 7.97, 19.768], [3.665, 0.158, 19.866], [1.838, 9.324, 21.81], [3.359, 3.95, 18.295], [7.538, 4.945, 15.54], [7.084, 4.398, 23.643], [0.123, 5.459, 19.646], [3.58, 4.395, 23.644], [0.087, 8.207, 22.09], [5.332, 5.545, 23.208], [8.832, 4.064, 21.828], [7.143, 5.484, 19.076], [3.589, 9.633, 23.628], [8.836, 0.283, 23.216], [10.347, 9.431, 18.37], [5.331, 4.065, 21.832], [0.086, 4.398, 23.637], [7.086, 8.204, 22.094], [0.598, 5.613, 14.465], [0.083, 6.837, 23.562], [5.329, 6.792, 21.616], [3.653, 2.688, 19.869], [8.875, 6.547, 19.353], [5.341, 9.322, 21.813], [1.836, 6.797, 21.612], [3.526, 8.015, 19.926], [2.506, 7.717, 17.768], [7.081, 1.579, 23.6], [0.088, 9.635, 23.628], [0.085, 1.578, 23.589], [8.881, 1.651, 19.472], [3.588, 8.205, 22.092], [7.081, 6.838, 23.571], [7.312, 4.26, 17.325], [3.508, 5.344, 19.71], [3.01, 9.38, 15.992], [7.174, 2.379, 16.335], [8.828, 6.794, 21.613], [7.09, 9.634, 23.634], [9.441, 1.439, 14.987], [9.19, 0.503, 17.727], [0.463, 8.76, 16.565], [1.835, 5.545, 23.201], [7.058, 7.922, 20.072], [7.081, 2.951, 22.125], [1.9, 5.255, 17.798], [8.083, 0.592, 15.985], [8.833, 5.545, 23.203], [-0.03, 0.269, 19.893], [5.154, 4.116, 17.507], [5.338, 0.283, 23.217], [1.839, 1.541, 21.637], [0.11, 4.226, 17.942], [8.836, 9.322, 21.811], [1.839, 0.283, 23.214], [7.027, 10.514, 19.28], [1.764, 1.319, 19.562], [3.689, 9.495, 18.199], [0.027, 9.449, 13.889], [9.976, 8.044, 10.148], [8.305, 0.904, 10.478], [9.17, 5.64, 17.61], [7.032, 6.379, 13.536], [8.895, 3.125, 18.078], [5.29, 6.56, 19.458], [1.167, 0.842, 15.761], [3.971, 0.991, 12.762], [9.048, 6.1, 11.162], [1.902, 7.007, 15.211], [8.48, 8.417, 18.257], [4.965, 1.977, 15.354], [1.791, 2.607, 17.902], [8.522, 3.304, 14.404], [4.762, 0.757, 17.666], [3.401, 7.815, 13.297], [0.127, 2.754, 19.934]]}, "run_times": ["melt and quench of 2 cells with the learned potential PET-MAD, 64 runs (161 atoms): 2,506 to 7,075 s each on 4 vCPUs (AMD EPYC, Intel Xeon).", "r²SCAN relaxation, 128 runs (161 atoms): 135 to 1,122 s each on 16 vCPUs (AMD EPYC, Intel Xeon).", "HSE06 single point, 4 runs (161 atoms): 545 to 1,214 s each on 16 vCPUs (AMD EPYC, Intel Xeon)."]}